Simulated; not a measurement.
{"formula": "Hg2NbBr5", "space_group": "I4mm", "property": "band gap", "method": {"name": "HSE06, without phonons or spin–orbit coupling", "program": "dft", "known_error": "In our tests HSE06 left no gap in two magnets that are measured to have one of about 1 eV or more."}, "notes": ["The calculation keeps the crystal's symmetry, so it could miss a gap that needs orbitals or charges to order, or atoms to pair.", "Spin–orbit coupling, which is left out, can open a gap in a partly filled 4d or 5d shell.", "An atomic sphere holds only a third to three quarters of a 4d or 5d ion's spin.", "The remaining notes are on the crystal's structure and ground state.", "Without a U, r²SCAN+rVV10 can turn an insulating oxide or halide with moments into a metal.", "r²SCAN+rVV10 can give a metal moments that are too large, or that the real one lacks, and can choose the wrong order."], "values": {"band_gap_eV": 0.0, "sizes_of_the_largest_moments_within_atomic_spheres_μB": {"Nb": 0.37}}, "structure": {"cell": {"a": 9.4, "c": 5.814}, "sites": [["Hg", "4b", 0, 0.5, 0], ["Nb", "2a", 0, 0, 0.1455], ["Br", "2a", 0, 0, 0.5562], ["Br", "8c", 0.1821, 0.1821, 0.0448]], "relaxed_in": "r²SCAN+rVV10", "starting_structure": "a calculated one from the Alexandria database"}, "ground_state": {"method": "r²SCAN+rVV10", "program": "dft", "energy_above_hull_meV_per_atom": 118, "band_gap_eV": 0.0, "band_gap_with_spin_orbit_eV": 0.0, "magnetic_order": "antiferromagnetic"}, "run_times": {"this_property": ["HSE06 single point with band energies (16 atoms, 45 k-points, bands at 5 k-points, spin-polarised): 62 s on 16 vCPUs (Intel Xeon).", "HSE06 single point with band energies (16 atoms, 45 k-points, bands at 5 k-points, spin-polarised): 86 s on 32 vCPUs (Intel Xeon).", "PBEsol+U single point, 2 runs (16 atoms, 8 k-points, spin-polarised): 22 to 24 s each on 4 vCPUs (Intel Xeon).", "PBEsol+U search for the lowest filling of the orbitals (16 atoms, 8 k-points, spin-polarised, light settings): 1.9 min on 4 vCPUs (Intel Xeon).", "Together these used 73 vCPU-minutes."]}}